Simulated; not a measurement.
{"formula": "ZnS", "space_group": "R3m", "property": "effective masses", "method": {"name": "r²SCAN without spin–orbit coupling or phonons, as the bare bands' conductivity masses, averaged over each edge's carriers at 300 K", "program": "The DFT code and BoltzTraP2 26.3.1", "known_error": "In our tests against HSE06 with spin–orbit coupling, r²SCAN's mean masses were 8% off for the electrons of 12 semiconductors and 13% off for the holes of nine, which were mostly too light."}, "notes": ["A carrier's mass is the harmonic mean over directions.", "The distance to the next band is the least at one k-point, among the states within 0.1 eV of the edge.", "Spin–orbit coupling splits a degenerate valence top, and can make the holes' density-of-states mass lighter.", "The remaining notes are on the crystal's structure and ground state.", "The gap in r²SCAN is typically 20 to 30% too narrow, by our tests."], "values": {"electron_mass_mₑ": 0.21, "electron_masses_by_direction_mₑ": {"in the ab plane": 0.22, "along c": 0.19}, "electron_density_of_states_mass_mₑ": 0.2, "effective_density_of_conduction_states_at_300_K_per_cm3": 2.3e+18, "conduction_bottom_at": "Γ", "distance_to_the_next_conduction_band_eV": 0.86, "hole_mass_mₑ": 1.1, "hole_masses_by_direction_mₑ": {"in the ab plane": 0.95, "along c": 1.5}, "hole_density_of_states_mass_mₑ": 1.7, "effective_density_of_valence_states_at_300_K_per_cm3": 5.7e+19, "valence_top_at": "Γ", "distance_to_the_next_valence_band_eV": 0.0}, "measured": ["Measured on ZnS (F-43m): electron mass 0.2 m_e (infrared cyclotron resonance in pulsed fields).", "Measured on ZnS (wurtzite, P63mc): electron mass 0.28 m_e (in the basal plane).", "Measured on ZnS (wurtzite, P63mc): electron mass 0.28 m_e (along c).", "Measured on ZnS (phase not stated): electron mass 0.27 m_e.", "Measured on ZnS (hexagonal (C6v)): electron mass 0.28 m_e (single crystal).", "Measured on ZnS (wurtzite, P63mc): electron mass 0.27 m_e (in the basal plane).", "Measured on ZnS (wurtzite, P63mc): hole mass 0.6 m_e.", "Measured on ZnS (α, P63mc): hole mass 0.5 m_e (in the basal plane).", "Measured on ZnS (wurtzite, P63mc): hole mass 1.4 m_e (along c).", "Measured on ZnS (phase not stated): hole mass 0.58 m_e.", "Measured on ZnS (wurtzite, P63mc): hole mass 0.49 m_e (in the basal plane, top valence band (Γ9)).", "Measured on ZnS (phase not stated): hole mass 0.58 m_e (300 K, zincblende and wurtzite not distinguished).", "Measured on ZnS (phase not stated): hole mass 0.49 m_e (in the basal plane)."], "structure": {"cell": {"a": 3.807, "c": 46.802}, "sites": [["Zn", "3a", 0, 0, 0], ["Zn", "3a", 0, 0, 0.1334], ["Zn", "3a", 0, 0, 0.2667], ["Zn", "3a", 0, 0, 0.4001], ["Zn", "3a", 0, 0, 0.5335], ["S", "3a", 0, 0, 0.0499], ["S", "3a", 0, 0, 0.1833], ["S", "3a", 0, 0, 0.3166], ["S", "3a", 0, 0, 0.45], ["S", "3a", 0, 0, 0.5834]], "relaxed_in": "r²SCAN", "starting_structure": "a measured one from the Crystallography Open Database"}, "ground_state": {"method": "r²SCAN", "program": "dft", "energy_above_hull_meV_per_atom": 0, "magnetic_order": "none"}, "notes_on_the_results": {"notes": ["Two bands meet at the valence top."]}, "run_times": {"this_property": ["r²SCAN single point with band energies, 2 runs (10 atoms, 64 k-points): 19 s (bands at 33 k-points) and 30 s (bands at 62 k-points) on 4 vCPUs (AMD EPYC).", "r²SCAN single point with band energies, 4 runs (10 atoms, 64 k-points): from 8 s (bands at 125 k-points) to 31 s (bands at 320 k-points) on 16 vCPUs (AMD EPYC), summing to 63 s.", "BoltzTraP2, band interpolation and Boltzmann transport (10 atoms, 8 bands, 367 irreducible k-points): 17 s on 4 vCPUs (AMD EPYC).", "Together these used 21 vCPU-minutes."]}}